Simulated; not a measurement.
{"material": "amorphous SiO₂/largely crystalline HfO₂ with an oxide layer of 50% La and 50% Na, at 10.9×10¹⁴ cations/cm²", "family": "thinner and thicker dipole layers between amorphous silica and largely crystalline hafnia", "design": {"dopant": "Na", "codopant": "La", "share": 50, "cations": 12}, "added_cations_1e14_per_cm2": {"La": 5.44, "Na": 5.44}, "method": "Learned potentials made this structure. NEP89 quenched the two films, and PET-MAD relaxed them, and then, with every mass set to 25 u, melted the middle of the stack at 5000 K, held it at 3200 K for 4.5 ps, cooled it to 1400 K in 9 ps and then to 100 K, and relaxed it. r²SCAN at 500 eV (PAW, Γ point, dipole correction) then relaxed it for up to 12 steps, towards 0.12 eV/Å. Atoms tagged 0 stayed where the potentials put them, and those tagged 2 moved as one body. The undoped stacks' and crystalline oxides' values were calculated beforehand in the DFT code, with the same PAW files. A threshold shift is the vacuum step of a blank, which is the same stack with a layer of HfO₂, less this stack's. The blank's layer has as many cations as this one. What HSE06 adds to the blank is taken from a blank with eight. No cell was tested for whether bonds still join the silica to the hafnia.", "check_against_measurements": "At this dose the method failed its check. With La, Al and Y, mean shifts from the blank were 0.37 V off, where predicting no shift gives 0.29, though the three came out in the measured order. From the stack with no layer, which wasn't the check's zero, they were 0.20 V off. The measured values were interpolated or scaled from other doses, and the other elements and quantities are unchecked at this one. Measured with La alone, in other stacks: −55 mV for each 10¹⁴/cm² (Suarez-Segovia et al., IEEE Electron Device Letters), and −0.35 V from a cap of unknown dose (Sato et al., VLSI Symposium 2008). No measured shift was compared for Na.", "limits": "There is no silicon channel, gate metal or fixed charge, and the layer was put at the interface by hand. The potentials have no explicit long-range electrostatics. PET-MAD's energies favour large dipoles more than r²SCAN's do, so it probably exaggerates differences between layers. The slab's free faces can set its gap. The melt's height is fixed by an assumed volume for each oxide, which the added thickness mostly repeats.", "note": "This is one small glass. Its step scatters from glass to glass by 0.6 to 1.2 V, depending on the layer, so only the mean of many is a prediction. A state's shares are as the DFT code divides it among the atoms, and another division would give other shares.", "zero_of_the_shifts": "The blank only adds HfO₂ to HfO₂, which should shift nothing, yet its vacuum step lies 0.41 ± 0.05 V from that of the stack with no layer, for an unknown cause. So the zero of these shifts is unsure by about that much, and those from the blank were mostly more negative than the measured ones.", "threshold_shift_of_all_cells_V": {"mean": -1.613, "standard_error": 0.081, "cells": 126, "mean_from_the_stack_with_no_layer": -1.198}, "r2SCAN": {"vacuum_step_hafnia_less_silica_eV": -0.004, "slab_gap_eV": 3.991, "highest_filled_state_shares": {"O": 0.92, "Si": 0.0, "Hf": 0.02, "Na": 0.01, "La": 0.05}, "lowest_empty_state_shares": {"O": 0.66, "Si": 0.23, "Hf": 0.01, "Na": 0.07, "La": 0.03}, "threshold_shift_V": -1.433, "largest_force_left_eV_per_angstrom": 0.668, "dopants": {"La": {"effective_coordination_number": 5.16, "oxygen_bond_angstrom": 2.421, "share_of_its_oxygens_on_Si": 0.14, "share_of_its_oxygens_on_Hf": 0.86}, "Na": {"effective_coordination_number": 4.57, "oxygen_bond_angstrom": 2.445, "share_of_its_oxygens_on_Si": 0.66, "share_of_its_oxygens_on_Hf": 0.41}}, "Si_O_Si_bridges": 46, "oxygens_on_one_Si": 6, "O_O_bonds": 0}, "structure_from_the_learned_potentials": {"cell_angstrom": [10.5, 10.5, 30.0], "elements": "O O O O Si O Si O O O O O Si O O Si Si Si O Si Si O O O Si O Si O O Si O O O Si O O O O O Si Si O O Si O O O O O Si Si O O O O O O Si Si O Si O O O Si Si O O Si O O Si O Hf Hf O O O O O O O O O O O O Hf O O Hf Hf O O O Hf Hf O O Hf O Hf Hf O Hf Hf Hf Hf O O Hf O Hf O O O O O O O O O O Hf O O O O Hf Hf Hf Hf O O O O Hf O Hf O O Hf O O O Na La O O O O O Na O Na O Na Na La La O La La O O O La Na", "tags": "010011110010000101000110111100010010000011101100100010111111000110101101212112222211122112221222111211121121112222121111211121222112122222212111111111111111111111111111", "positions_angstrom": [[7.958, 3.794, 7.678], [6.357, 8.773, 10.008], [5.118, 6.359, 5.378], [9.864, 5.05, 6.128], [2.856, 9.701, 9.636], [0.684, 2.86, 9.748], [3.415, 4.139, 11.153], [6.694, 2.258, 11.832], [9.252, 0.925, 7.83], [0.346, 1.408, 5.697], [4.913, 4.76, 11.079], [6.62, 9.999, 7.692], [1.799, 3.466, 8.641], [5.679, 4.941, 7.467], [5.818, 0.955, 5.519], [0.993, 8.329, 11.683], [1.825, 1.175, 6.374], [5.964, 9.032, 11.579], [1.164, 7.209, 6.585], [4.845, 2.131, 6.07], [5.746, 4.946, 5.834], [6.528, 3.508, 9.733], [7.951, 0.744, 10.076], [1.703, 10.051, 6.38], [1.024, 1.368, 10.355], [7.136, 10.05, 12.225], [7.68, 6.62, 11.836], [7.554, 4.957, 11.712], [5.318, 7.782, 7.708], [0.31, 5.913, 7.159], [3.46, 8.271, 6.033], [3.54, 3.032, 12.308], [8.858, 8.914, 8.859], [5.643, 9.071, 8.641], [2.313, 8.959, 10.972], [2.117, 8.838, 8.459], [7.311, 4.863, 5.37], [4.976, 3.59, 5.318], [1.847, 2.175, 7.662], [2.095, 8.552, 6.86], [9.407, 7.519, 9.459], [0.148, 9.476, 12.497], [6.322, 7.517, 12.13], [9.296, 1.217, 6.2], [0.149, 7.69, 10.459], [3.132, 3.648, 9.548], [4.357, 10.012, 8.959], [9.771, 6.56, 8.185], [8.239, 6.812, 10.295], [6.4, 3.652, 8.151], [5.002, 7.804, 6.108], [8.697, 2.614, 5.624], [1.365, 7.23, 12.801], [8.28, 0.032, 5.651], [10.462, 0.223, 9.934], [9.062, 1.208, 12.513], [2.175, 5.16, 11.442], [9.058, 0.016, 9.138], [7.683, 0.986, 11.676], [0.248, 4.867, 13.418], [6.719, 10.214, 6.055], [3.318, 1.574, 5.796], [5.481, 2.404, 7.58], [1.084, 1.406, 11.963], [0.026, 0.573, 12.886], [8.514, 4.124, 6.182], [2.453, 0.779, 9.837], [6.064, 8.851, 5.43], [6.246, 3.929, 11.672], [5.929, 4.12, 13.312], [1.253, 4.799, 7.892], [1.589, 5.587, 12.927], [6.297, 2.301, 22.858], [2.095, 10.037, 18.274], [7.761, 2.298, 24.251], [4.838, 2.875, 18.39], [7.776, 6.886, 19.898], [1.043, 5.801, 22.861], [1.044, 9.306, 22.858], [1.046, 2.304, 22.868], [9.019, 9.314, 22.66], [3.808, 7.555, 24.617], [5.855, 0.166, 17.727], [2.507, 1.102, 19.841], [0.328, 2.87, 18.507], [6.614, 4.046, 24.68], [3.771, 9.315, 22.662], [4.265, 3.971, 14.368], [5.176, 5.864, 18.709], [3.806, 4.053, 24.628], [5.184, 7.549, 23.152], [7.766, 5.798, 24.25], [5.125, 7.41, 21.066], [1.369, 7.554, 24.67], [9.022, 2.302, 22.669], [5.178, 0.551, 23.15], [1.004, 2.419, 20.306], [9.348, 8.739, 18.338], [4.861, 10.212, 15.313], [10.428, 0.554, 23.153], [3.732, 8.858, 18.995], [5.582, 4.435, 17.312], [4.761, 1.347, 16.438], [6.619, 7.549, 24.676], [9.708, 9.316, 20.341], [8.407, 7.006, 17.723], [7.766, 9.303, 24.247], [7.812, 10.34, 17.766], [8.107, 1.928, 18.222], [7.529, 5.056, 17.126], [2.516, 5.801, 24.247], [6.293, 9.3, 22.862], [2.514, 2.302, 24.256], [9.054, 4.053, 24.624], [5.356, 3.96, 21.038], [1.362, 0.551, 24.679], [2.169, 8.564, 16.774], [2.527, 3.629, 20.491], [3.329, 2.357, 15.052], [10.3, 0.702, 20.993], [9.053, 0.55, 24.625], [10.321, 3.986, 21.073], [1.164, 9.169, 19.814], [6.112, 5.771, 20.39], [6.611, 0.551, 24.676], [0.484, 0.236, 17.276], [3.804, 0.554, 24.624], [1.365, 4.055, 24.682], [10.431, 7.554, 23.148], [9.345, 5.659, 20.495], [9.059, 3.682, 17.892], [10.43, 4.051, 23.156], [4.409, 5.333, 16.012], [9.021, 5.804, 22.664], [9.058, 7.555, 24.618], [3.773, 5.799, 22.664], [2.515, 9.306, 24.246], [3.771, 2.306, 22.67], [5.178, 4.048, 23.155], [9.814, 5.588, 18.558], [6.295, 5.797, 22.865], [4.075, 2.411, 20.24], [10.304, 7.436, 21.048], [8.484, 10.194, 15.935], [4.617, 9.793, 11.78], [3.582, 0.803, 13.144], [2.798, 7.806, 20.727], [7.816, 4.308, 19.963], [9.749, 3.6, 16.072], [5.723, 3.038, 15.804], [7.938, 10.238, 19.892], [5.354, 0.952, 20.981], [5.787, 9.402, 20.125], [3.02, 0.996, 17.249], [2.184, 6.241, 16.078], [6.901, 8.256, 17.37], [4.845, 1.634, 9.903], [6.922, 9.747, 14.449], [7.539, 1.977, 20.637], [8.775, 5.124, 14.501], [0.451, 0.681, 14.41], [4.677, 8.464, 16.886], [1.164, 2.13, 16.164], [8.651, 6.917, 13.05], [2.753, 5.33, 14.022], [9.376, 6.935, 15.981], [10.456, 9.09, 15.721], [8.87, 4.203, 9.888]]}, "structure_after_r2SCAN": {"cell_angstrom": [10.5, 10.5, 30.0], "elements": "O O O O Si O Si O O O O O Si O O Si Si Si O Si Si O O O Si O Si O O Si O O O Si O O O O O Si Si O O Si O O O O O Si Si O O O O O O Si Si O Si O O O Si Si O O Si O O Si O Hf Hf O O O O O O O O O O O O Hf O O Hf Hf O O O Hf Hf O O Hf O Hf Hf O Hf Hf Hf Hf O O Hf O Hf O O O O O O O O O O Hf O O O O Hf Hf Hf Hf O O O O Hf O Hf O O Hf O O O Na La O O O O O Na O Na O Na Na La La O La La O O O La Na", "tags": "010011110010000101000110111100010010000011101100100010111111000110101101212112222211122112221222111211121121112222121111211121222112122222212111111111111111111111111111", "positions_angstrom": [[7.958, 3.794, 7.678], [6.387, 8.728, 9.974], [5.118, 6.359, 5.378], [9.864, 5.05, 6.128], [2.936, 9.576, 9.836], [0.779, 2.817, 9.806], [3.382, 4.164, 11.001], [6.585, 2.208, 11.754], [9.252, 0.925, 7.83], [0.346, 1.408, 5.697], [4.855, 4.811, 11.01], [6.62, 9.999, 7.692], [1.799, 3.466, 8.641], [5.679, 4.941, 7.467], [5.818, 0.955, 5.519], [0.766, 8.136, 11.671], [1.825, 1.175, 6.374], [5.756, 8.875, 11.438], [1.164, 7.209, 6.585], [4.845, 2.131, 6.07], [5.746, 4.946, 5.834], [6.478, 3.511, 9.731], [7.885, 0.639, 10.084], [1.703, 10.051, 6.38], [1.032, 1.29, 10.41], [6.642, 10.058, 12.151], [7.538, 6.551, 11.787], [7.451, 4.898, 11.699], [5.318, 7.782, 7.708], [0.31, 5.913, 7.159], [3.46, 8.271, 6.033], [3.466, 2.918, 12.019], [8.858, 8.914, 8.859], [5.643, 9.071, 8.641], [1.972, 8.929, 10.998], [2.117, 8.838, 8.459], [7.311, 4.863, 5.37], [4.976, 3.59, 5.318], [1.847, 2.175, 7.662], [2.095, 8.552, 6.86], [9.298, 7.465, 9.438], [-0.223, 9.239, 12.37], [6.124, 7.42, 12.057], [9.296, 1.217, 6.2], [0.001, 7.398, 10.47], [3.196, 3.681, 9.402], [4.357, 10.012, 8.959], [9.771, 6.56, 8.185], [8.08, 6.78, 10.242], [6.4, 3.652, 8.151], [5.002, 7.804, 6.108], [8.697, 2.614, 5.624], [1.187, 7.041, 12.804], [8.28, 0.032, 5.651], [10.446, 0.226, 9.89], [8.807, 0.97, 12.562], [2.114, 5.14, 11.267], [9.04, 0.01, 9.136], [7.469, 0.876, 11.648], [-0.093, 4.693, 12.777], [6.719, 10.214, 6.055], [3.318, 1.574, 5.796], [5.481, 2.404, 7.58], [0.862, 1.251, 12.012], [-0.218, 0.317, 12.826], [8.514, 4.124, 6.182], [2.493, 0.697, 10.014], [6.064, 8.851, 5.43], [6.14, 3.879, 11.577], [5.745, 4.006, 13.207], [1.253, 4.799, 7.892], [1.347, 5.364, 12.706], [6.088, 1.562, 22.51], [1.943, 9.325, 17.927], [7.553, 1.559, 23.902], [4.606, 2.185, 17.972], [7.573, 6.194, 19.535], [0.835, 5.062, 22.513], [0.835, 8.566, 22.509], [0.838, 1.565, 22.519], [8.811, 8.575, 22.312], [3.599, 6.816, 24.268], [5.713, -0.474, 17.255], [2.308, 0.438, 19.365], [0.081, 2.23, 18.215], [6.405, 3.307, 24.332], [3.562, 8.576, 22.313], [4.022, 3.539, 14.119], [4.927, 5.114, 18.45], [3.597, 3.314, 24.279], [4.975, 6.81, 22.803], [7.558, 5.059, 23.901], [4.953, 6.694, 20.731], [1.16, 6.814, 24.321], [8.813, 1.563, 22.32], [4.969, -0.188, 22.802], [0.798, 1.706, 19.984], [9.157, 8.095, 17.977], [4.772, 9.695, 14.752], [10.219, -0.185, 22.804], [3.572, 8.124, 18.589], [5.374, 3.804, 16.98], [4.649, 0.748, 15.988], [6.41, 6.81, 24.328], [9.535, 8.609, 19.98], [8.199, 6.383, 17.416], [7.558, 8.563, 23.898], [7.667, 9.734, 17.4], [7.898, 1.294, 17.836], [7.328, 4.443, 16.787], [2.307, 5.062, 23.898], [6.085, 8.561, 22.513], [2.306, 1.563, 23.907], [8.845, 3.314, 24.275], [5.178, 3.209, 20.683], [1.153, -0.188, 24.331], [1.948, 7.882, 16.392], [2.336, 2.893, 20.168], [3.149, 1.845, 14.746], [10.136, -0.023, 20.639], [8.844, -0.189, 24.277], [10.112, 3.265, 20.727], [0.987, 8.429, 19.448], [5.926, 5.047, 20.072], [6.402, -0.188, 24.327], [0.328, -0.403, 17.038], [3.595, -0.185, 24.275], [1.157, 3.316, 24.333], [10.222, 6.815, 22.8], [9.149, 4.954, 20.151], [8.852, 3.059, 17.515], [10.221, 3.311, 22.807], [4.134, 4.769, 15.786], [8.812, 5.065, 22.316], [8.849, 6.816, 24.269], [3.565, 5.06, 22.316], [2.306, 8.566, 23.897], [3.562, 1.567, 22.321], [4.97, 3.308, 22.807], [9.641, 4.919, 18.231], [6.086, 5.058, 22.516], [3.895, 1.707, 19.843], [10.086, 6.72, 20.695], [8.347, 9.599, 15.593], [4.243, 9.338, 11.324], [3.281, 0.276, 12.989], [2.641, 7.094, 20.35], [7.613, 3.621, 19.604], [9.613, 3.058, 15.719], [5.529, 2.516, 15.402], [7.76, 9.569, 19.529], [5.137, 0.241, 20.601], [5.612, 8.678, 19.758], [2.968, 0.105, 16.76], [1.853, 5.601, 15.984], [6.698, 7.557, 16.902], [4.654, 1.706, 9.708], [6.956, 8.782, 14.124], [7.34, 1.288, 20.293], [8.594, 4.676, 14.227], [0.291, 0.257, 14.312], [4.471, 7.945, 16.389], [1.085, 1.556, 16.053], [8.405, 6.893, 13.063], [2.357, 4.839, 13.858], [9.29, 6.285, 15.732], [10.304, 8.479, 15.352], [9.006, 4.116, 10.126]]}, "run_times": ["melt and quench of 2 cells with the learned potential PET-MAD, 64 runs (168 atoms): 3,001 to 10,819 s each on 4 vCPUs (AMD EPYC, Intel Xeon).", "r²SCAN relaxation, 126 runs (168 atoms): 140 to 1,086 s each on 16 vCPUs (AMD EPYC, Intel Xeon).", "HSE06 single point, 4 runs (168 atoms): 629 to 934 s each on 16 vCPUs (AMD EPYC, Intel Xeon)."]}